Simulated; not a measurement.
{"film": "Rh", "face": "Rh(211)", "precursor": "[RhCl(PF3)2]2", "co_reactants": ["O3"], "about": "A calculated cycle of thermal atomic layer deposition (ALD), in growth on one face of the film itself, so it says nothing of nucleation on another material. Its values are calculated, and use a measurement only where they say so. The precursor and the process may never have been tried, and volatility wasn't calculated. * marks an adsorbed species, (g) a gas and (s) a solid. Formulas show which atoms are joined, and no multiple bonds.", "caveat": "In rev-vdW-DF2's tests of this slab with Cl, CO and an adatom, a finer k-mesh than the energies' moved an energy of adsorption by up to 0.02 eV (1.3%), a wider cell (where the site was the same) by 0.006 eV (0.4%), and more held layers by 0.03 eV (1.7%), where the percentages are of those energies' mean size. The clean slab has no moment in rev-vdW-DF2, but r²SCAN+rVV10 has a magnetic state that is 2 meV an atom lower, which isn't used.", "series": ["Thermal ALD on Rh(211) with O3, in which the metal's precursor changes", "Thermal ALD on Rh(211) from [RhCl(PF3)2]2, in which the co-reactant changes", "Thermal ALD from [RhCl(PF3)2]2 and O3, in which the film or its face changes"], "conditions": "[RhCl(PF3)2]2 at 10 Pa for 2 s, then O3 at 100 Pa for 10 s, each followed by 5 s in vacuum. Single RhCl(PF3)2 units are in equilibrium with larger molecules, which are taken to land as such units with no barrier.", "method": {"slab": "The slab was cut from the crystal at rev-vdW-DF2's lattice (a = 3.811 Å), and is 8.4 Å thick, with its lowest 50% of atoms held. It has (111) terraces three atoms wide, between (100) steps.", "dft": "Plane-wave PAW DFT in our DFT code. Each adsorbed fragment and each step was calculated alone on a slab about 11 to 14 Å wide. Learned potentials proposed poses and paths, and rev-vdW-DF2 gave the structures and the adsorbates' harmonic vibrations. r²SCAN+rVV10, optB88-vdW and RPBE are single points on those. optB88-vdW is close kin to rev-vdW-DF2, so their agreement shows little. RPBE has no dispersion, and can leave a molecule unbound on those structures, which acts as a false barrier to its landing, so its kinetics means little for bulky precursors.", "network": "The steps were listed by rule: the loss of each ligand, the scissions of small fragments, chosen transfers of H and of ligands, and the ways to volatile products. A step outside that list may be faster. A metal complex or silane that any of our cycles doses is taken only in the pose in which it lands, even where a step makes it on the face. Some have a form that is lower by 0.2 to about 2 eV, so such a step can be far too slow.", "rates": "Harmonic transition-state theory, on the adsorbates' own modes less a saddle's lowest, with those under 50 cm⁻¹ raised to that, and ideal gases with their full entropy. There's no tunnelling, and equivalent paths count once. Diffusion and a molecule's landing in its adsorbed state are assumed to have no barrier. An atom joins or leaves a solid, with no barrier, as a bare adatom. On a flat face a lone one usually lies well above the solid, so the last ligand may leave more easily at a real step or island. A metal atom can also do so with one of the face's O, as at a kink, and in a further run with one halogen. Either can give etching, which may or may not be real. Where DFT's layers of a compound film's own elements, or of Al or Zn, gather into islands, atoms also pass straight between those and the solids, which can speed etching as well as growth, though a step's values are a lone adatom's. Other atoms first have to leave theirs.", "simulation": "Our own mean-field rate equations, with 15 sites a nm² and nothing fitted to measurements, ran from the clean face for up to 100 cycles. Residues can go on building up for thousands, so even a growth that isn't marked as still changing may later fall, or stop. By-products never return, one with a metal, Si or B but no C or H leaves no faster than its vapour pressure in that functional allows (where it isn't also a reactant, and the calculated solids and 100 Pa of O2 can make it up; RPBE's is often many powers of ten above the others', and can give false etching), and the face keeps its structure. In a cycle, residues stay on top and block the face, and a solid that their chemical potentials favour is only noted. The precursor was also run by itself, on the steps that all its cycles on this face share, and once more with its metal's carbides, nitrides, oxides and phosphides free to grow and one atomic layer of the film within reach. Any carbon of its own can also become graphite, with no barrier, in a third such run, and in no other. In those three its own O, and its N except on a nitride, are crowded as its other fragments are. No other solid has a surface of its own, so the model can miss the growth of an oxide that ends a real window. The cycles ended sooner only where they repeated exactly, or were very slow to integrate. Any others are marked as still changing if their deposit varied by over 5% plus 0.005 atoms a nm² in the last 30, unless they swing. A swing's mean can depend on the time steps. Bare foreign adatoms that are under 1e-20 a site name no solid, unless the face also holds islands of them, or bare carbon chains. A gas whose solids weren't calculated is assumed to have another halide's vapour pressure: RhCl3 takes RhI3's. In rev-vdW-DF2 at 300 °C, 37 pairs of one metal's like chlorides, bromides and iodides, of which at least one was under 100 Pa, differed by a mean 0.8 powers of ten (6% of the free energy of vaporisation), and Mo's and Rh's fluorides by up to 4.", "crowding": "A fragment's binding weakens as in DFT's layers of it, or of one with the same two or more atoms other than H, and steeply beyond the densest, which a small cell can make too sharp for a large ligand. Any other, and NH3, is raised by the layer's spreading pressure times its van der Waals footprint, and if it's volatile by at most its binding. Any attraction in DFT's layers is left out, unless single atoms gather into islands. A gas with a calculated vapour pressure counts as volatile above 1e-4 Pa, a sharp switch that can itself start or stop the growth. Only this cycle's own layers lend their curves, so another cycle on this face may crowd the same fragment differently. A molecule that may lie on top of the layer takes almost no room, so one that evaporates slowly can pile up past a layer. A metal complex's saddle is raised as its reactants are, and any other by the mean of its two sides. There are no hydrogen bonds between unlike species, so NH3 and H2O are hindered too much. In 5678 of our rev-vdW-DF2 calculations of a fragment or a saddle in a layer of another, made after this rule was chosen, the mean rise was 0.52 eV, and 0.80 eV by this rule, whose mean error was 0.50 eV (77% of the rises' mean size). 40% of those layers were of O, CO, Cl or F, and 75% on pure metals. A full layer can jam, since a step's products need their whole size in it, which can give a false lack of growth. Growth can be very sensitive to those sizes: making one residue 7% smaller cut one cycle's a hundredfold, and giving fragments that differ only in H their own sizes, in place of one, moved some onsets by over 200 K, in several functionals alike. The model also assumes that H crowds only H, that bare metal atoms crowd only each other, that a co-reactant's own O, N, halogen, Si, B, Al or Zn species crowd only each other (but for O beside a halide or oxide precursor), and that all the rest crowd each other. In DFT's layers those groups do crowd each other. The assumption stands in for a real layer's defects and for reactions on top of it, so the groups' amounts can add up to more than a real face holds. One further run has a single group."}, "checks_against_measurements": ["This model missed our pass mark against published processes (70% of each outcome right, and temperatures within 50 K, better than guessing their median and 75% in order). So did an earlier version, whose cases guided its changes. It ran at its own doses, on flat faces, and is fitted to no case, but wasn't built blind to any. Growth counted, self-limited or not, at any temperature that the paper tried, unless one foreign solid stayed favoured. The figures are rev-vdW-DF2's. Its new cases are too few for a pass. Of 6 processes that grew the metal, it grew it in 3, but all of those are just old cases with one more dose. In 6 that grew an oxide or a nitride, it grew no metal, but nothing else either. For 7 precursors, its temperatures of decomposition were a mean 219 K from the published ones (42% of the absolute temperature; +162 K with its sign), or 120 K (23%; +40 K) if their carbon can become graphite, against 85 K for guessing their median. Many of the published ones are only upper bounds, and one is disputed. On the old cases, which are no test of the changes, it grew the metal in 19 of the 24 that did (RPBE in 4, and rev-vdW-DF2 in 2 if every adsorbate crowds every other), and wrongly in 3 of the 11 that didn't. It was off by 78 K (16%; +58 K) in 18 lowest reported temperatures of growth, against 47 K for guessing, and by 267 K (50%; +255 K) in 8 of decomposition, or 126 K (24%; +37 K) with graphite, against 86 K. Temperatures outside 50 to 650 °C count as those ends, and without graphite 9 of the 15 precursors didn't decompose below 650 °C. Most of the processes that grew the metal burn the ligands of Ru, Rh or Ir, and none confirms the model's growth from a chloride, or of a silicide or an aluminide.", "Against the tabulated enthalpies of 26 whole reactions of 12 precursors (halides, carbonyls and RuO₄), for each molecule of precursor, the mean absolute error was 1.57 eV (47% of the mean size) in rev-vdW-DF2, 1.59 (47%) in r²SCAN+rVV10, 1.94 (57%) in optB88-vdW and 1.76 (52%) in RPBE. Every one was too far uphill in every method, so the methods' spread doesn't show this error. VASP repeated three of them in all but RPBE, and was a further 0.05 to 0.36 eV uphill (2% to 13% of the error). In rev-vdW-DF2, 93 differences between them of over 0.3 eV (5.1 on average) were 15% off, and 95% had the right sign. So rev-vdW-DF2 missed our pass mark (0.5 eV and 15%). For 3 that burn two precursors' ligands, the mean absolute error was 5.53 eV (8.9% of the mean size) in rev-vdW-DF2, 4.46 (7.1%) in r²SCAN+rVV10, 5.67 (9.1%) in optB88-vdW and 4.88 (7.8%) in RPBE. So rev-vdW-DF2 missed our pass mark (the same).", "Against 15 barriers of small molecules on Ru, Rh, Ir and NiAl, derived from measurements (three are those of functionals that match molecular beams, one of them RPBE), the mean absolute error was 0.41 eV (46% of the mean size) in rev-vdW-DF2, 0.50 (55%) in r²SCAN+rVV10, 0.35 (39%) in optB88-vdW and 0.16 (18%) in RPBE. On average rev-vdW-DF2 put the 7 from the gas 0.56 eV (77%) too low, the 5 splittings on the surface 0.29 eV (31%) too low and the 3 recombinations 0.28 eV (22%) too high. In rev-vdW-DF2, 29 differences between them of over 0.2 eV (0.87 on average) were 58% off, and 86% had the right sign. So rev-vdW-DF2 missed our pass mark (0.2 eV and 25%, with differences under 50% off and 85% right in sign). RPBE met it. Trends between faces are barely tested. No measured case had a halogen, a precursor or a large ligand, or was on Mo or a silicide.", "Against 9 binding energies of H, O and small molecules on Ru, Rh and Ir, derived from measurements, the mean absolute error was 0.33 eV (29% of the mean size) in rev-vdW-DF2, 0.49 (43%) in r²SCAN+rVV10, 0.33 (29%) in optB88-vdW and 0.29 (25%) in RPBE. In rev-vdW-DF2, all of them were too strong. RPBE's error is mostly that of NH₃ and two alkanes, which it binds too weakly or not at all. In rev-vdW-DF2, 7 differences between them of over 0.2 eV (0.61 on average) were 25% off, and 100% had the right sign. So rev-vdW-DF2 missed our pass mark (0.2 eV and 25%, with differences under 50% off and 85% right in sign). Trends between faces are barely tested. No measured case had a halogen, a precursor or a large ligand, or was on Mo or a compound."], "this_network": {"fragments": 25, "steps": {"with a saddle": 20, "with no saddle on their lowest proposed path": 3, "dropped, since a fragment of theirs falls apart by itself": 2}, "layers": 5}, "how_steps_are_given": "Each functional's list is the reaction energy and the barrier (electronic, in eV), and log10 of the rate constant per second at 200, 300 and 400 °C. All are for the bare face, and count from reactants that lie apart, so crowding changes them. A rate is the constant times each reactant's coverage, and a landing's is for one site at its dose's pressure. The bonds and the prefactor are rev-vdW-DF2's, and the prefactor goes with the electronic barrier at 300 °C. The lists of fastest steps rank only scissions, chosen transfers and desorption, and not additions or most other reverse steps, which may be faster.", "cycle": {"simulation": "rev-vdW-DF2's at 375 °C", "outcome": "unlimited growth, with solid RhO2 favoured", "its last cycle's balance for each Rh atom, to two figures, without traces but with side reactions, which an endless supply of gas can make huge": "RhCl(PF3)2(g) + 70000 O3(g) → Rh(s) + 0.32 POF3(g) + 1.7 PF3(g) + 0.42 Cl2(g) + 100000 O2(g) + 0.16 Cl(g)", "doubt": "For its gases to leave at 375 °C, the model's crowding has to weaken their binding: Cl2's by at least 2.8 eV. On a real face they may stay, or react in another way.", "route": "One closed route along that cycle's net flows, for one unit of Rh. Others run beside it, so its net reaction needn't be the balance. On balance this route takes up no O3.", "net": {"reaction": "RhCl(PF3)2(g) → Rh(s) + 2 PF3(g) + 1/2 Cl2(g)", "electronic energy, and free energy at 200, 300 and 400 °C with each gas at 1 bar, in eV": {"rev-vdW-DF2": [0.74, -0.38, -0.58, -0.79], "r²SCAN+rVV10": [1.32, 0.2, -0.01, -0.21], "optB88-vdW": [0.77, -0.35, -0.56, -0.76], "RPBE": [0.99, -0.13, -0.34, -0.54]}, "agreement": "The functionals agree on the sign at 300 °C, where they differ by up to 0.57 eV, or 153% of its mean size.", "by_other_methods": {"about": "Enthalpy at 298 K, partly from measurement. The gases and the solid's free atoms are in each method, in Gaussians, with rev-vdW-DF2's vibrations. The atoms condense by their elements' measured enthalpies of sublimation (CRC Handbook, 2000), and a compound forms from its elements in rev-vdW-DF2. It has no spin–orbit coupling, whose lowering of a heavy atom would put deposition further downhill. No rate or simulation uses it. Against the tabulated enthalpies of 12 reductions of gaseous halides and oxides by H₂, the mean absolute error was 0.46 eV (20% of the mean size) in ωB97M-V, 0.55 (23%) in ωB97M(2) and 0.35 (15%) in CCSD(T). So ωB97M-V missed our pass mark (0.5 eV and 15%). On the 26 reactions by which the slabs' methods were checked, the mean absolute error was 0.72 eV (21% of the mean size) in ωB97M-V, 0.85 (25%) in ωB97M(2) and 0.32 (9.4%) in CCSD(T). On the 3 that burn ligands, the mean absolute error was 1.68 eV (2.7% of the mean size) in ωB97M-V, 1.68 (2.7%) in ωB97M(2) and 0.32 (2.1%) in CCSD(T) (on the 1 that gave a value). No scored case had Rh or Ir.", "enthalpy_at_25_°C_eV": {"CCSD(T)": 0.67, "ωB97M-V": 0.32, "ωB97M(2)": 0.79}}}, "doses": [{"dose": "[RhCl(PF3)2]2", "sum": "RhCl(PF3)2(g) → Rh(s) + 2 PF3(g) + 1/2 Cl2(g)", "steps": [{"step": "RhCl(PF3)2(g) → RhCl(PF3)2*", "rev-vdW-DF2": [-4.24, 0.0, -0.9, 1.1, 2.5], "r²SCAN+rVV10": [-4.8, 0.0, -2.0, 0.2, 1.8], "optB88-vdW": [-4.23, 0.0, -1.2, 0.9, 2.3], "RPBE": [-2.22, 0.0, 2.7, 3.6, 3.6]}, {"step": "RhCl(PF3)2* → RhCl(PF3)* + PF3*", "note": "Its lowest proposed path had no saddle. Any further barrier is the height of a pose on that path over the lowest one.", "rev-vdW-DF2": [-0.53, 0.21, 10.6, 10.9, 11.2], "r²SCAN+rVV10": [-0.5, 0.14, 11.2, 11.5, 11.7], "optB88-vdW": [-0.56, 0.21, 10.5, 10.9, 11.2], "RPBE": [-0.9, 0.23, 10.4, 10.8, 11.1], "log10_prefactor": 12.8}, {"step": "RhCl(PF3)* → RhCl* + PF3*", "rev-vdW-DF2": [-0.22, 0.27, 9.4, 9.9, 10.2], "r²SCAN+rVV10": [-0.26, 0.17, 10.5, 10.8, 11.0], "optB88-vdW": [-0.18, 0.36, 8.5, 9.1, 9.6], "RPBE": [-0.29, 0.46, 7.4, 8.2, 8.8], "bonds_at_the_saddle": "Rh–P 2.86 Å", "log10_prefactor": 12.3}, {"step": "PF3* → PF3(g)", "times": "2", "rev-vdW-DF2": [1.85, 1.85, -2.3, 0.9, 3.1], "r²SCAN+rVV10": [2.27, 2.27, -6.8, -2.8, 0.0], "optB88-vdW": [1.85, 1.85, -2.3, 0.9, 3.1], "RPBE": [1.37, 1.37, 2.8, 5.2, 6.8], "log10_prefactor": 17.2}, {"step": "RhCl* → Rh* + Cl*", "rev-vdW-DF2": [-0.03, 0.23, 10.4, 10.8, 11.1], "r²SCAN+rVV10": [0.0, 0.24, 10.3, 10.7, 11.0], "optB88-vdW": [-0.06, 0.19, 10.8, 11.1, 11.4], "RPBE": [-0.1, 0.2, 10.7, 11.1, 11.3], "bonds_at_the_saddle": "Rh–Cl 2.63 Å", "log10_prefactor": 12.8}, {"step": "2 Cl* → Cl2(g)", "times": "1/2", "note": "No minimum was found for Cl2*, whose pieces stand for it.", "rev-vdW-DF2": [4.93, 4.93, -36.4, -27.4, -21.1], "r²SCAN+rVV10": [5.48, 5.48, -42.3, -32.2, -25.2], "optB88-vdW": [4.94, 4.94, -36.5, -27.5, -21.2], "RPBE": [4.22, 4.22, -28.8, -21.1, -15.8], "log10_prefactor": 15.9}, {"step": "Rh* → Rh(s)", "reaction_energy_eV": {"rev-vdW-DF2": -0.4, "r²SCAN+rVV10": -0.39, "optB88-vdW": -0.38, "RPBE": -0.34}}]}]}, "competing_reactions": {"fastest_steps_of_each_reactant_and_ligand": {"RhCl(PF3)2*": [{"step": "RhCl(PF3)2* → Rh(PF3)2* + Cl*", "rev-vdW-DF2": [-0.59, 0.08, 11.5, 11.6, 11.7], "r²SCAN+rVV10": [-0.58, 0.07, 11.5, 11.7, 11.8], "optB88-vdW": [-0.63, 0.07, 11.6, 11.7, 11.8], "RPBE": [-0.83, 0.03, 12.0, 12.0, 12.1], "bonds_at_the_saddle": "Rh–Cl 3.02 Å", "log10_prefactor": 12.3}, {"step": "RhCl(PF3)2* → RhCl(PF3)* + PF3*", "values": "as above"}, {"step": "RhCl(PF3)2* → RhCl(PF3)2(g)", "rev-vdW-DF2": [4.24, 4.24, -26.8, -19.1, -13.7], "r²SCAN+rVV10": [4.8, 4.8, -32.8, -24.1, -17.9], "optB88-vdW": [4.23, 4.23, -26.7, -19.0, -13.6], "RPBE": [2.22, 2.22, -5.3, -1.4, 1.4], "log10_prefactor": 18.2}], "O3*": [{"step": "O3* → O2* + O*", "note": "Its lowest proposed path had no saddle. Any further barrier is the height of a pose on that path over the lowest one.", "rev-vdW-DF2": [-2.81, 0.03, 11.3, 11.3, 11.4], "r²SCAN+rVV10": [-2.96, 0.0, 13.0, 13.1, 12.9], "optB88-vdW": [-2.83, 0.03, 11.2, 11.3, 11.3], "RPBE": [-2.73, 0.51, 6.2, 7.2, 7.8], "log10_prefactor": 11.6}, {"step": "O3* → O3(g)", "rev-vdW-DF2": [3.05, 3.05, -16.2, -10.7, -6.8], "r²SCAN+rVV10": [3.37, 3.37, -19.6, -13.5, -9.2], "optB88-vdW": [3.12, 3.12, -17.0, -11.4, -7.4], "RPBE": [2.37, 2.37, -9.0, -4.7, -1.8], "log10_prefactor": 16.1}], "PF3*": [{"step": "PF3* → PF2* + F*", "rev-vdW-DF2": [-0.12, 0.64, 5.9, 7.0, 7.9], "r²SCAN+rVV10": [-0.17, 0.57, 6.6, 7.7, 8.4], "optB88-vdW": [-0.12, 0.68, 5.5, 6.7, 7.6], "RPBE": [-0.03, 1.04, 1.6, 3.5, 4.9], "bonds_at_the_saddle": "F–P 2.14 Å", "log10_prefactor": 12.7}, {"step": "PF3* → PF3(g)", "values": "as above"}]}, "the_precursor_alone": {"about": "One dose and purge of the precursor on the clean face at 400 °C, in rev-vdW-DF2's simulation.", "gases_given_off_less_taken_up_per_nm2": {"PF3(g)": 72, "RhCl(PF3)2(g)": -28, "Cl2(g)": 14, "[RhCl(PF3)2]2(g)": -3.8}, "left_on_each_nm2": {"Cl*": 2.2, "RhCl3*": 2.0}, "doubt": "For its gases to leave at 400 °C, the model's crowding has to weaken their binding: Cl2's by at least 2.7 eV. On a real face they may stay, or react in another way.", "one_of_its_routes": "RhCl(PF3)2(g) → Rh(s) + 2 PF3(g) + 1/2 Cl2(g)", "steps": [{"step": "RhCl(PF3)2(g) → RhCl(PF3)2*", "values": "as above"}, {"step": "RhCl(PF3)2* → RhCl(PF3)* + PF3*", "values": "as above"}, {"step": "RhCl(PF3)* → RhCl* + PF3*", "values": "as above"}, {"step": "PF3* → PF3(g)", "times": "2", "values": "as above"}, {"step": "RhCl* → Rh* + Cl*", "values": "as above"}, {"step": "2 Cl* → Cl2(g)", "times": "1/2", "values": "as above"}, {"step": "Rh* → Rh(s)", "values": "as above"}]}, "by_thermodynamics": {"about": "Each reactant's most favourable overall reaction by itself or with the film, whatever its rate, among the calculated solids and this network's gases, by rev-vdW-DF2's free energy at 300 °C.", "[RhCl(PF3)2]2": {"reaction": "[RhCl(PF3)2]2(g) → 2 Rh(s) + 4 PF3(g) + Cl2(g)", "electronic energy, and free energy at 200, 300 and 400 °C with each gas at 1 bar, in eV": {"rev-vdW-DF2": [3.83, 0.48, -0.14, -0.76], "r²SCAN+rVV10": [5.17, 1.83, 1.2, 0.59], "optB88-vdW": [3.93, 0.59, -0.03, -0.65], "RPBE": [3.63, 0.29, -0.34, -0.95]}, "agreement": "The functionals disagree on the sign at 300 °C, where they differ by up to 1.54 eV, or 360% of its mean size."}, "O3": {"reaction": "3/2 Rh(s) + O3(g) → 3/2 RhO2(s)", "electronic energy, and free energy at 200, 300 and 400 °C with each gas at 1 bar, in eV": {"rev-vdW-DF2": [-5.55, -4.43, -4.21, -3.99], "r²SCAN+rVV10": [-6.35, -5.22, -5.01, -4.79], "optB88-vdW": [-5.94, -4.82, -4.6, -4.38], "RPBE": [-4.22, -3.1, -2.88, -2.67]}, "agreement": "The functionals agree on the sign at 300 °C, where they differ by up to 2.13 eV, or 51% of its mean size."}}, "decomposition_in_the_gas": {"method": "Single points in Gaussian bases in our DFT code, on PBE0-D3(BJ) structures, for the single steps that a search with the learned potential OrbMol-v2 found likeliest. Saddles have transition-state theory's rates, and bonds that break without one a ceiling, from rejoining at every collision. The rates are for 10 Pa of the vapour in 100 Pa of N2, and are forward ones alone, so less is lost where the products rejoin. Surfaces, chains and routes of several steps aren't counted, and can be far faster. Against 5 measured rates of silanes' and aluminium alkyls' eliminations at high pressure, the rates were off by a mean factor of 18.1 in ωB97M-V, 19.8 in PBE0-D3(BJ) and 86.0 in r²SCAN-D4. As free-energy barriers, in ωB97M-V, 8 differences between them of over 0.2 eV (0.68 on average) were 29% off, and 100% had the right sign. So ωB97M-V missed our pass mark (tenfold, with differences under 50% off and 85% right in sign). No transition metal's rate was checked, nor the slowing at low pressure. These rates aren't in the simulation.", "[RhCl(PF3)2]2": {"fastest_at_400_°C": "Rh2Cl2(PF3)4 → Rh2Cl2(PF3)3 + PF3", "log10 of a ceiling on the calculated channels' forward rate per second at 200, 300 and 400 °C": {"ωB97M-V": [-3.0, 1.0, 3.8], "PBE0-D3(BJ)": [-5.1, -0.7, 2.4], "r²SCAN-D4": [-7.0, -2.3, 1.1], "ωB97M(2)": [-5.8, -1.3, 1.9]}, "notes_on_the_results": {"doubts": ["The splitting of Rh2Cl2(PF3)4 isn't counted as decomposition. In ωB97M-V, under 0.1% of the formula units in 10 Pa are single RhCl(PF3)2 at 100 °C, and 0.626% at 400 °C. The total lacks their reactions with each other, and the oligomers' own channels, but for a neutral ligand's loss."]}}, "O3": {"fastest_at_400_°C": "O3 → O2 + O", "log10 of a ceiling on the calculated channels' forward rate per second at 200, 300 and 400 °C": {"ωB97M-V": [0.5, 1.8, 2.7], "PBE0-D3(BJ)": [0.5, 1.8, 2.7], "r²SCAN-D4": [-1.4, 0.2, 1.4], "ωB97M(2)": [0.3, 1.6, 2.5], "CCSD(T)": [-1.6, 0.1, 1.3]}}}}, "simulated_growth": {"about": "Simulated every 25 °C. Growth is the metal's atoms a nm² in the last cycle, and counts from 0.15. It's unlimited, as in chemical vapour deposition, if it's over 30 or if a dose of the precursor by itself still deposits over a quarter as much after 200 to 1,900 s of it, on the shared steps, which lack any traps or routes that this cycle's add. That deposit may then still be changing, by tenfold or more. What one reactant deposits otherwise is named at about that share, and etching is a net loss of the metal. Such rates assume an endless supply of gas. Self-limited growth needn't be saturated, since the cycle may clear the residues that stop a reactant by itself. A window is where growth is self-limited, the metal's share of the deposit is within 9 at.% of the film's, the precursor doesn't go on depositing with its residues, and no foreign solid is named. One is named only if it's favoured at the end of every dose (in unlimited growth, of the precursor's), among the elements and the incomplete set of compounds, nearly all binary, that were calculated. The face also has to hold over one atom a nm² of each of its foreign elements, even if only in whole ligands, so a solid may be favoured within a window too. Of several, the one that gains most for each of its atoms is named, though another may be more stable. All four functionals put every checked deposition from a halide, a carbonyl or RuO4 too far uphill, by about half of its enthalpy's mean size, so a lack of growth, or etching, may be false even where they agree.", "doubt": "In the model all sites are alike, and each fragment and top has the best place that was found, so on this face every site can act as the step's edge, and the terraces have no paths of their own. RhCl3 (which is assumed to be as volatile as RhI3) or RhO2 leaves as fast as its vapour pressure in the model allows at 550 to 625 °C in r²SCAN+rVV10; 525 to 550 °C in optB88-vdW; 375 to 650 °C in RPBE. That rate is an upper bound, and the pressure can be several powers of ten off, so any etching, onset or end of growth there is unsure. Up to 400 °C the film is etched as RhO2 in only some functionals (375 to 400 °C in RPBE), so that may be their error. At 375 °C that gas's vapour pressure is about 1e-17 Pa in rev-vdW-DF2, 1e-23 Pa in r²SCAN+rVV10, 1e-18 Pa in optB88-vdW and 1e-5 Pa in RPBE. In rev-vdW-DF2 at 325 to 650 °C the cycles leave over 1.5 units of adsorbed oxide on each nm². It's crowded by its footprint, a rough rule on which the growth can depend strongly. Near or below the simulated amounts of O*, DFT's layers rebuild the face or react, so their saturation is unsure, and a real face may go on reacting.", "rev-vdW-DF2": {"outcomes": {"50 to 350 °C": "no growth of Rh, with solid RhO2 favoured", "375 to 400 °C": "unlimited growth, with solid RhO2 favoured", "425 to 650 °C": "unlimited growth"}, "°C": [100, 150, 200, 250, 300, 350, 400], "Rh in a cycle": [0, 0, 0, 0, 0, 0, 19], "Rh from the precursor alone": [0, 0, 0, 0.017, 0.25, 3.0, 28], "at_350_°C_where_the_cycles_give_no_growth": {"left_on_each_nm2": {"O*": 4.9, "RhO2*": 2.5}, "most_limiting_step": "2 O* → O2*, in the dose and purge of O3. Its barrier on the bare face is 2.68 eV. Made ten times faster both ways, it raises the growth a few cycles later from 0.004 to 2.2, the most of 13 tried that pile up no residue. Over the last 20 of 200 more cycles the mean growth is 2.2 with that haste, and 0.004 without."}}, "r²SCAN+rVV10": {"outcomes": {"50 to 375 °C": "no growth of Rh, with solid RhO2 favoured", "400 to 425 °C": "no growth of Rh, with solid Rh2O3 favoured", "450 °C": "unlimited growth, with solid Rh2O3 favoured", "475 to 650 °C": "unlimited growth"}, "°C": [100, 150, 200, 250, 300, 350, 400], "Rh in a cycle": [0, 0, 0, 0, 0, 0, 0], "Rh from the precursor alone": [0, 0, 0, 0, 0.0059, 0.085, 0.79], "at_400_°C_where_the_cycles_give_no_growth": {"left_on_each_nm2": {"O*": 20, "RhO2*": 0.31}}}, "optB88-vdW": {"outcomes": {"50 to 350 °C": "no growth of Rh, with solid RhO2 favoured", "375 to 400 °C": "unlimited growth, with solid RhO2 favoured", "425 to 650 °C": "unlimited growth"}, "°C": [100, 150, 200, 250, 300, 350, 400], "Rh in a cycle": [0, 0, 0, 0, 0, 0, 18], "Rh from the precursor alone": [0, 0, 0, 0.014, 0.21, 2.6, 24], "at_350_°C_where_the_cycles_give_no_growth": {"left_on_each_nm2": {"O*": 7.1, "RhO2*": 1.9}, "most_limiting_step": "2 O* → O2*, in the dose and purge of O3. Its barrier on the bare face is 2.66 eV. Made ten times faster both ways, it raises the growth a few cycles later from 1.1e-05 to 2.2, the most of 14 tried that pile up no residue. Over the last 20 of 200 more cycles the mean growth is 2.2 with that haste, and 1.1e-05 without."}}, "RPBE": {"outcomes": {"50 to 300 °C": "no growth of Rh, with solid RhO2 favoured", "325 to 350 °C": "no growth of Rh", "375 to 650 °C": "etching"}, "°C": [100, 150, 200, 250, 300, 350, 400], "Rh in a cycle": [0.01, 0, 0, 0, 0, -0.017, -1.4], "Rh from the precursor alone": [0, 0, 0.0059, 0.2, 1.9, 6.8, 21], "at_350_°C_where_the_cycles_give_no_growth": {"left_on_each_nm2": {"RhO2*": 4.2, "O*": 0.12}, "most_limiting_step": "2 O* → O2*, in the dose and purge of O3. Its barrier on the bare face is 2.56 eV. Made ten times faster both ways, it raises the growth a few cycles later from -0.017 to 0.16, the most of 7 tried that pile up no residue. Over the last 20 of 200 more cycles the mean growth is 0.16 with that haste, and -0.017 without."}}, "rev-vdW-DF2, if every adsorbate crowds every other": {"50 to 350 °C": "no growth of Rh, with solid RhO2 favoured", "375 to 400 °C": "unlimited growth, with solid RhO2 favoured", "425 to 650 °C": "unlimited growth"}, "rev-vdW-DF2, if a metal atom can join or leave the film with one halogen, as at a kink": {"50 to 350 °C": "no growth of Rh, with solid RhO2 favoured", "375 to 400 °C": "unlimited growth, with solid RhO2 favoured", "425 to 650 °C": "unlimited growth"}}, "one_simulated_cycle": {"about": "Cycle 11 of rev-vdW-DF2's simulation at 375 °C, on each nm². Only the largest amounts are given.", "doses": [{"dose": "[RhCl(PF3)2]2", "gases_given_off_less_taken_up": {"PF3(g)": 5.9, "RhCl(PF3)2(g)": -3.5, "POF3(g)": 1.1, "Cl2(g)": 1.1, "O2(g)": 0.23}, "left_after_its_purge": {"RhO2*": 3.0, "O*": 1.5, "Cl*": 0.75, "RhCl3*": 0.19}}, {"dose": "O3", "gases_given_off_less_taken_up": {"O2(g)": 370000, "O3(g)": -250000, "Cl(g)": 0.56, "Cl2(g)": 0.38}, "left_after_its_purge": {"RhO2*": 3.5, "O*": 2.2}}]}, "simulated_window_up_to_400_°C": {"rev-vdW-DF2": "none", "r²SCAN+rVV10": "none", "optB88-vdW": "none", "RPBE": "none", "agreement": "No functional has one.", "rev-vdW-DF2, if every adsorbate crowds every other": "none", "rev-vdW-DF2, if a metal atom can join or leave the film with one halogen, as at a kink": "none"}}